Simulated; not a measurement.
{"formula": "Cs2AgSbCl6", "space_group": "Fm-3m", "property": "the band gap as a Kohn–Sham gap plus an explicit derivative discontinuity", "method": {"name": "the GLLB-SC potential, starting from the crystal as relaxed in r²SCAN+rVV10", "program": "GPAW 26.7.0", "run_in": "GLLB-SC", "in_general": "Kuisma and colleagues' potential (2010) models exact exchange, and jumps when an electron is added. It runs self-consistently on the ground state's structure, in any antiferromagnetic order, without spin–orbit coupling. Against measured gaps (Tran and Blaha's list, 2017), at measured cells, ours err by 0.35 eV without bias for 29 common s–p semiconductors. They average 0.8 eV too high for 19 wide-gap insulators, and 0.9 too low for four copper(I) compounds. GPAW gives the levels and the discontinuity, and our own scripts find the band edges. Any check in JDFTx uses pseudopotentials from an atomic solver of our own, since it can't read GPAW's files."}, "structure": {"cell": {"a": 10.616}, "sites": [["Cs", "8c", 0.25, 0.25, 0.25], ["Ag", "4a", 0, 0, 0], ["Sb", "4b", 0.5, 0.5, 0.5], ["Cl", "24e", 0.2512, 0, 0]], "relaxed_in": "r²SCAN+rVV10", "starting_structure": "a measured one from the Crystallography Open Database"}, "values": {"band_gap_in_GLLB-SC_in_eV": 2.33, "excess_of_the_least_direct_gap_over_the_band_gap_in_GLLB-SC_in_eV": 1.0}, "notes_on_the_results": {"notes": ["Band gap in GLLB-SC, by GPAW, on the structure that r²SCAN+rVV10 gave: 2.33 eV, indirect, from X to L. The least direct gap is 3.33 eV, at a point near k = (0.75, 0.5, 0.25). Here k is in the reciprocal axes of the conventional cell.", "The Kohn–Sham levels lie 1.68 eV apart, and the derivative discontinuity raises the empty ones by 0.65 eV.", "Band gap in r²SCAN+rVV10 itself, by our DFT code in the ground state: 1.56 eV, indirect, from X to L."]}, "run_times": {"this_calculation": ["GPAW, GLLB-SC ground state and band-edge search (10 atoms, 3×3×3 k-mesh): 4.7 min on 16 vCPUs (Intel Xeon)."]}}